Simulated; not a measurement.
{"formula": "CsK2MnCl5", "space_group": "I4/mcm", "property": "band gap", "method": {"name": "HSE06, without phonons or spin–orbit coupling", "program": "dft"}, "notes": ["Excitations within a partly filled d shell can absorb light far below this gap.", "Coordinates of k are in the reciprocal axes of the conventional cell.", "The remaining notes are on the crystal's structure and ground state.", "r²SCAN+U+rVV10 can choose the wrong magnetic order, or give one to a crystal that really has none."], "values": {"band_gap_eV": 5.64, "gap_type": "indirect", "valence_top_at": "zone-boundary point k = (0, 0, 1)", "conduction_bottom_at": "Γ", "least_direct_gap_eV": 5.68, "least_direct_gap_at": "Γ", "sizes_of_the_largest_moments_within_atomic_spheres_μB": {"Mn": 4.31}}, "structure": {"cell": {"a": 8.549, "c": 14.299}, "sites": [["Cs", "4a", 0, 0, 0.25], ["K", "8h", 0.1618, 0.6618, 0], ["Mn", "4b", 0, 0.5, 0.25], ["Cl", "4c", 0, 0, 0], ["Cl", "16l", 0.1483, 0.6483, 0.3564]], "relaxed_in": "r²SCAN+U+rVV10 (U = 1.7 eV on Mn)", "starting_structure": "a calculated one from the Alexandria database"}, "ground_state": {"method": "r²SCAN+U+rVV10", "program": "dft", "energy_above_hull_meV_per_atom": 26, "band_gap_eV": 4.77, "magnetic_order": "antiferromagnetic"}, "notes_on_the_results": {"on_the_method": {"known_error": "We have no test on such salts of divalent manganese, and in our tests on ten ionic halides without moments, to which it gave 4 to 6 eV, HSE06 was 1.1 to 2.6 eV narrower than the measured band gap."}}, "run_times": {"this_property": ["HSE06 single point with band energies (18 atoms, 16 k-points, bands at 3 k-points, spin-polarised): 59 s on 16 vCPUs (Intel Xeon)."]}}